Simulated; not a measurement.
{"formula": "C10H12N2O6S2", "space_group": "P2_1/c", "property": "relaxed structure and formation energy", "method": {"name": "r²SCAN+rVV10", "program": "dft", "known_error": "On molecular and organic crystals with hydrogen in our tests, none with a Hubbard U, it put 14 formation energies 0.1 eV per atom below their measured enthalpies, and made volumes 5% too small, on average. Its competing phases and elements may have used any of our builds. Put on one zero, their energies agreed within 0.13 meV per atom in nine of ten, but about one magnetic run in fifty ended in another state."}, "notes": ["The hull is built from a list of measured and predicted phases of these elements, in the same method. Most of those were relaxed by a learned potential and then loosely by DFT, which in a few left the potential's cell as it was.", "The formation energy leaves out zero-point energy, which matters with so much hydrogen, and in our tests those of compounds rich in N–H bonds lay 0.06 to 0.19 eV per atom below their measured enthalpies.", "The cohesive energy is relative to free atoms, and not to free molecules.", "An organic compound can lie far above the hull and still keep, since its bonds change only over high barriers.", "The groups are judged by their atoms' distances, and leave out bonds to metals.", "A label such as C1 counts that element's sites, in the structure's order.", "The formation energy is relative to graphite, H₂ molecules, O₂ molecules, N₂ molecules and orthorhombic S₈.", "Our list of phases has no other structure of this formula, so none was compared.", "In a crystal of molecules, the gap in r²SCAN+rVV10 was typically 35 to 45% narrower than by G₀W₀ in our tests."], "values": {"formation_energy_eV_per_atom": -0.421, "energy_above_hull_meV_per_atom": 211, "cohesive_energy_eV_per_atom": 4.73, "band_gap_eV": 2.95, "gap_is_direct": true, "least_direct_gap_eV": 2.95, "density_g_per_cm3": 1.84, "volume_Å3_per_atom": 9.04, "magnetic_order": "none", "covalent_groups_of_non_metals_per_formula_unit": {"C10H6O6S2": 1, "N2H6": 1}, "dimensions_of_bonding": 0, "is_polar": false, "nearest_neighbours_Å": {"H–N": 1.03, "C–H": 1.08, "C–C": 1.37, "O–S": 1.46}, "neighbours": {"C1, C3 and C4": "1 H at 1.08 Å and 2 C at 1.37 to 1.41 Å (C–C–C 120 to 121°)", "C2": "3 C (1 at 1.41, 1 at 1.42 and 1 at 1.44 Å)", "C5": "2 C at 1.37 and 1.42 Å (121° apart) and 1 S at 1.78 Å", "H1, H2 and H3": "1 C at 1.08 Å", "H4": "1 N at 1.03 Å, facing 1 O at 1.88 Å (N–H···O 139°)", "H5 and H6": "1 N at 1.05 to 1.06 Å, facing 1 O at 1.61 to 1.66 Å (N–H···O 173 to 174°)", "O1, O2 and O3": "1 S at 1.46 to 1.47 Å", "N": "3 H (1 at 1.03, 1 at 1.05 and 1 at 1.06 Å) and 1 N at 1.44 Å", "S": "3 O (1 at 1.46 and 2 at 1.47 Å) and 1 C at 1.78 Å"}, "lowest_mixture_of_other_formulas": [{"formula": "(NH4)2SO4", "space_group": "Pna2_1", "share_of_atoms": 0.469, "formation_energy_eV_per_atom": -0.92, "structure_is_from": "the Materials Project"}, {"formula": "C", "share_of_atoms": 0.312}, {"formula": "H2O", "space_group": "R-3", "share_of_atoms": 0.188, "formation_energy_eV_per_atom": -1.067, "structure_is_from": "the Materials Project"}, {"formula": "S", "share_of_atoms": 0.031}], "energy_above_that_mixture_meV_per_atom": 211}, "structure": {"cell": {"a": 10.798, "b": 7.499, "c": 7.164, "beta": 93.81}, "sites": [["C", "4e", -0.008, 0.1178, 0.3282], ["C", "4e", 0.0632, 0.0151, 0.0343], ["C", "4e", 0.0874, 0.0825, 0.2173], ["C", "4e", 0.1318, 0.5875, 0.2357], ["C", "4e", 0.1588, 0.5227, 0.4127], ["H", "4e", 0.0118, 0.1675, 0.4683], ["H", "4e", 0.1819, 0.1086, 0.2702], ["H", "4e", 0.2059, 0.6171, 0.1463], ["H", "4e", 0.4217, 0.6216, 0.0909], ["H", "4e", 0.4219, 0.5872, 0.8525], ["H", "4e", 0.4515, 0.1804, 0.5263], ["O", "4e", 0.3292, 0.1991, 0.0399], ["O", "4e", 0.3404, 0.6093, 0.6488], ["O", "4e", 0.3907, 0.5394, 0.332], ["N", "4e", 0.4748, 0.5876, 0.9815], ["S", "4e", 0.3173, 0.0103, 0.9871]], "relaxed_in": "r²SCAN+rVV10", "before_relaxation": {"source": "a measured one from the Crystallography Open Database", "space_group": "P2_1/c", "cell": {"a": 10.837, "b": 7.65, "c": 7.257, "beta": 95.41}, "sites": [["C", "4e", 0.002, 0.1181, 0.3246], ["C", "4e", 0.0637, 0.0143, 0.0325], ["C", "4e", 0.0932, 0.0813, 0.2137], ["C", "4e", 0.1239, 0.59, 0.2364], ["C", "4e", 0.1561, 0.5254, 0.4098], ["H", "4e", 0.0231, 0.1624, 0.4427], ["H", "4e", 0.1756, 0.1004, 0.257], ["H", "4e", 0.1849, 0.6155, 0.1586], ["H", "4e", 0.4298, 0.613, 0.0682], ["H", "4e", 0.4325, 0.593, 0.8778], ["H", "4e", 0.4636, 0.158, 0.515], ["O", "4e", 0.3303, 0.1932, 0.0238], ["O", "4e", 0.3447, 0.6043, 0.6399], ["O", "4e", 0.3833, 0.5447, 0.3248], ["N", "4e", 0.4754, 0.5865, 0.9828], ["S", "4e", 0.3161, 0.0082, 0.9788]]}}, "measured": ["Measured at 295 K: a = 10.837 Å, b = 7.650 Å, c = 7.257 Å and β = 95.41° (Deng et al., Crystal Growth & Design, 2012; COD 4506362). The relaxed volume is 3.4% smaller. In the measured cell, the relaxed fractional coordinates put every atom but H within 0.13 Å of its measured place, and every H within 0.26 Å. A measured place of H is often rough, above all where it was found with X-rays, which hardly see H and put it too near the atom that it is bonded to."], "notes_on_the_results": {"notes": ["DFT reaches this structure both by itself and after a learned potential has taken the relaxation's first steps. No distortion of lower symmetry was looked for, except any that an order of spins or orbitals brings, so the crystal may be unstable against one.", "The strongest bonds, judged by their lengths, form separate C₁₀H₆O₆S₂ and N₂H₆ groups, and the shortest contact between those is H–O at 1.61 Å. Between atoms other than H it is O–N at 2.67 Å.", "No moments survive from a start with parallel spins.", "The band gap is direct, at the zone-boundary point k = (0.5, 0, 0). The conduction bands are as low at Γ, to within 0.01 eV. Here k is in the reciprocal axes of the conventional cell."]}, "run_times": {"relaxation_and_ground_state": ["The learned potential PET-MAD, first guess at the structure, which DFT may not use (64 atoms): 29 s on 4 vCPUs (AMD EPYC).", "r²SCAN+rVV10 single point, 2 runs (64 atoms, 24 k-points, spin-polarised): 8 to 12 s each on 16 vCPUs (AMD EPYC).", "r²SCAN+rVV10 relaxation, 4 runs (64 atoms): from 8 s (12 k-points, 6 steps) to 90 s (24 k-points, 13 steps) on 16 vCPUs, summing to 2.3 min.", "r²SCAN+rVV10 single point with band energies, 2 runs (64 atoms, 24 k-points): 13 s (bands at 22 k-points) and 35 s (bands at 69 k-points) on 16 vCPUs.", "Together these used 56 vCPU-minutes."]}}